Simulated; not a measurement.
{"formula": "Sr2MnMoO6", "space_group": "P2_1/c", "property": "band gap", "method": {"name": "HSE06, without phonons or spin–orbit coupling", "program": "dft", "known_error": "In our tests on 44 magnetic insulators of 3d metals, HSE06 missed the measured gap, mostly an edge of absorption, by 0.7 eV on average, and was usually too wide."}, "notes": ["Whether the gap is direct is judged in the zone of the magnetic cell, which is twice as large as the crystal's primitive cell and folds its bands.", "The remaining notes are on the crystal's structure and ground state.", "r²SCAN+U can choose the wrong magnetic order, or give one to a crystal that really has none."], "values": {"band_gap_eV": 2.14, "gap_type": "indirect, but nearly direct", "least_direct_gap_eV": 2.16, "sizes_of_the_largest_moments_within_atomic_spheres_μB": {"Mn": 4.18}}, "measured": ["Measured: ordered moment 4.17 μB (for Mn, 1.8 K, neutron powder diffraction)."], "structure": {"cell": {"a": 5.662, "b": 5.676, "c": 9.788, "beta": 125.23}, "sites": [["Sr", "4e", 0.2542, 0.0281, 0.7495], ["Mn", "2a", 0, 0, 0], ["Mo", "2d", 0.5, 0, 0.5], ["O", "4e", 0.2011, 0.0127, 0.2642], ["O", "4e", 0.2655, 0.7046, 0.0321], ["O", "4e", 0.3317, 0.2316, 0.0339]], "relaxed_in": "r²SCAN+U (U = 1.7 eV on Mn and 2.7 eV on Mo)", "starting_structure": "a measured one from the Crystallography Open Database"}, "ground_state": {"method": "r²SCAN+U", "program": "dft", "energy_above_hull_meV_per_atom": 0, "band_gap_eV": 1.34, "magnetic_order": "antiferromagnetic"}, "run_times": {"this_property": ["HSE06 single point with band energies (40 atoms, 18 k-points, bands at 5 k-points, spin-polarised): 6.9 min on 32 vCPUs (AMD EPYC)."]}}